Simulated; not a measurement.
{"formula": "InAlIrO6", "space_group": "P-31c", "property": "infrared spectrum", "method": {"name": "r²SCAN, from the harmonic vibrations at Γ and the Born charges, with those charges from Berry phases, and with the electronic permittivity in HSE06", "program": "dft", "known_error": "In our tests of r²SCAN on 200 measured infrared and Raman lines of 41 crystals, half of the frequencies were within 1.6% and nine in ten within 7%, soft ones worst, but no intensity was compared with a measurement; none of those tests was on a magnet."}, "notes": ["In our tests HSE06's electronic permittivity was 5% below the measured one in MnO, and 7 to 25% below PBEsol+U's in four oxides.", "By symmetry, the optical modes are 3A1g + 8Eg, seen in Raman spectra alone; 5A2u + 9Eu, seen in infrared spectra alone; and 4A1u + 5A2g, seen in neither.", "Only a few kinds of bond are examined in naming a mode's motion, so it may also stretch others.", "The magnetic order has less symmetry than the atoms, and the modes are averaged over its domains, so any splitting that it causes is left out.", "The lines are at their harmonic, transverse frequencies. Stability away from Γ wasn't calculated. Intensities are areas, averaged over directions and for a mole of the formula as it's written. A relative one has the largest as 100, and is null where symmetry forbids the line. Brackets give the direction of the field that is absorbed. Only the main shares of the kinetic energy are given.", "The values leave out spin–orbit coupling.", "The remaining notes are on the crystal's structure and ground state.", "The magnetic orders were compared without spin–orbit coupling, which is strong on Ir, and can change which is lowest.", "r²SCAN can choose the wrong magnetic order, or give one to a crystal that really has none."], "caution": "The crystal's structure or ground state is in some doubt; see the notes after the results.", "values": {"infrared_active_lines": 14, "strongest_line_cm-1": 534, "its_intensity_km_per_mol": 4604, "total_intensity_km_per_mol": 9416, "highest_polar_longitudinal_frequency_cm-1": 746, "lines": [{"frequency_cm-1": 102, "symmetry": "Eg", "relative_intensity": null, "raman_active": true, "kinetic_energy": "Ir 66%, O 26%"}, {"frequency_cm-1": 129, "symmetry": "A2g", "relative_intensity": null, "raman_active": false, "kinetic_energy": "Ir 83%, O 17%"}, {"frequency_cm-1": 139, "symmetry": "Eu (⊥ c)", "relative_intensity": 2, "raman_active": false, "kinetic_energy": "In 94%"}, {"frequency_cm-1": 155, "symmetry": "A2u (∥ c)", "relative_intensity": 7, "raman_active": false, "kinetic_energy": "In 63%, O 27%"}, {"frequency_cm-1": 182, "symmetry": "Eu (⊥ c)", "relative_intensity": 4, "raman_active": false, "kinetic_energy": "In 72%, Ir 20%"}, {"frequency_cm-1": 193, "symmetry": "A1u", "relative_intensity": null, "raman_active": false, "kinetic_energy": "In 98%"}, {"frequency_cm-1": 207, "symmetry": "A2u (∥ c)", "relative_intensity": 3, "raman_active": false, "kinetic_energy": "Al 46%, Ir 34%, O 19%"}, {"frequency_cm-1": 239, "symmetry": "A2g", "relative_intensity": null, "raman_active": false, "kinetic_energy": "Al 64%, O 31%"}, {"frequency_cm-1": 255, "symmetry": "Eu (⊥ c)", "relative_intensity": 0, "raman_active": false, "kinetic_energy": "O 94%"}, {"frequency_cm-1": 290, "symmetry": "Eg", "relative_intensity": null, "raman_active": true, "kinetic_energy": "O 95%"}, {"frequency_cm-1": 337, "symmetry": "Eu (⊥ c)", "relative_intensity": 22, "raman_active": false, "kinetic_energy": "O 86%"}, {"frequency_cm-1": 337, "symmetry": "A2u (∥ c)", "relative_intensity": 0, "raman_active": false, "kinetic_energy": "O 68%, Al 19%"}, {"frequency_cm-1": 351, "symmetry": "A2g", "relative_intensity": null, "raman_active": false, "kinetic_energy": "O 80%, Al 16%"}, {"frequency_cm-1": 357, "symmetry": "Eg", "relative_intensity": null, "raman_active": true, "kinetic_energy": "O 87%"}, {"frequency_cm-1": 377, "symmetry": "A1u", "relative_intensity": null, "raman_active": false, "kinetic_energy": "O 100%"}, {"frequency_cm-1": 403, "symmetry": "Eg", "relative_intensity": null, "raman_active": true, "kinetic_energy": "Al 59%, O 29%"}, {"frequency_cm-1": 405, "symmetry": "Eu (⊥ c)", "relative_intensity": 2, "raman_active": false, "kinetic_energy": "Al 60%, O 24%"}, {"frequency_cm-1": 406, "symmetry": "A1g", "relative_intensity": null, "raman_active": true, "kinetic_energy": "O 100%"}, {"frequency_cm-1": 478, "symmetry": "Eg", "relative_intensity": null, "raman_active": true, "kinetic_energy": "O 93%", "motion": "stretches Al–O"}, {"frequency_cm-1": 484, "symmetry": "Eu (⊥ c)", "relative_intensity": 18, "raman_active": false, "kinetic_energy": "O 94%", "motion": "stretches Al–O"}, {"frequency_cm-1": 534, "symmetry": "Eu (⊥ c)", "relative_intensity": 100, "raman_active": false, "kinetic_energy": "O 80%", "motion": "stretches Al–O and Ir–O"}, {"frequency_cm-1": 547, "symmetry": "A2g", "relative_intensity": null, "raman_active": false, "kinetic_energy": "O 88%", "motion": "stretches Al–O"}, {"frequency_cm-1": 550, "symmetry": "A2u (∥ c)", "relative_intensity": 3, "raman_active": false, "kinetic_energy": "O 80%, Al 19%", "motion": "stretches Al–O"}, {"frequency_cm-1": 551, "symmetry": "Eg", "relative_intensity": null, "raman_active": true, "kinetic_energy": "O 83%", "motion": "stretches Al–O and Ir–O"}, {"frequency_cm-1": 600, "symmetry": "Eg", "relative_intensity": null, "raman_active": true, "kinetic_energy": "O 99%", "motion": "stretches Ir–O"}, {"frequency_cm-1": 621, "symmetry": "A1g", "relative_intensity": null, "raman_active": true, "kinetic_energy": "O 100%", "motion": "stretches Al–O"}, {"frequency_cm-1": 626, "symmetry": "Eu (⊥ c)", "relative_intensity": 3, "raman_active": false, "kinetic_energy": "O 98%", "motion": "stretches Ir–O"}, {"frequency_cm-1": 626, "symmetry": "A1u", "relative_intensity": null, "raman_active": false, "kinetic_energy": "O 99%", "motion": "stretches Al–O"}, {"frequency_cm-1": 635, "symmetry": "A2u (∥ c)", "relative_intensity": 33, "raman_active": false, "kinetic_energy": "O 83%", "motion": "stretches Ir–O"}, {"frequency_cm-1": 649, "symmetry": "Eg", "relative_intensity": null, "raman_active": true, "kinetic_energy": "O 89%", "motion": "stretches Ir–O and Al–O"}, {"frequency_cm-1": 681, "symmetry": "Eu (⊥ c)", "relative_intensity": 6, "raman_active": false, "kinetic_energy": "O 91%", "motion": "stretches Ir–O and Al–O"}, {"frequency_cm-1": 726, "symmetry": "A1u", "relative_intensity": null, "raman_active": false, "kinetic_energy": "O 99%", "motion": "stretches Ir–O"}, {"frequency_cm-1": 747, "symmetry": "A1g", "relative_intensity": null, "raman_active": true, "kinetic_energy": "O 100%", "motion": "stretches Ir–O"}, {"frequency_cm-1": 747, "symmetry": "A2g", "relative_intensity": null, "raman_active": false, "kinetic_energy": "O 84%", "motion": "stretches Ir–O"}]}, "structure": {"cell": {"a": 4.991, "c": 9.112}, "sites": [["In", "2b", 0, 0, 0], ["Al", "2c", "1/3", "2/3", 0.25], ["Ir", "2d", "2/3", "1/3", 0.25], ["O", "12i", 0.0054, 0.3606, 0.1373]], "relaxed_in": "r²SCAN", "starting_structure": "a calculated one from the Alexandria database"}, "ground_state": {"method": "r²SCAN", "program": "dft", "energy_above_hull_meV_per_atom": 42, "magnetic_order": "antiferromagnetic", "kind_of_order_is_decided_in_this_method": false}, "notes_on_the_results": {"notes": ["The Born charges, as means over directions and each element's atoms, are 4.20 for In, 3.13 for Al, 6.13 for Ir and −2.24 for O. A line's dipole needn't follow from the mean Born charges, since their principal values run from 3.64 to 5.31 for In, from 0.68 to 4.35 for Al and from −3.74 to −1.08 for O.", "The remaining notes are on the crystal's structure and ground state.", "The magnetic order is undecided, since the states that were compared may fill their orbitals differently.", "Without a U, the gap in r²SCAN of a compound with moments on an open d shell can be several times too narrow."]}, "run_times": {"this_property": ["r²SCAN finite-difference Γ-point phonons with their ground state (36 atoms, 96 k-points, spin-polarised): 11 min on 16 vCPUs (AMD EPYC).", "r²SCAN single point with Berry-phase polarisation, 28 runs (36 atoms, 160 k-points, spin-polarised): 16 s to 4.1 min each on 16 vCPUs, summing to 59 min.", "HSE06 single point (36 atoms, 24 k-points, spin-polarised): 43 s on 16 vCPUs (AMD EPYC).", "HSE06 DFPT permittivity and Born charges with their ground state (36 atoms, 24 k-points, further k-points of its own for the field's response, spin-polarised): 23 min on 32 vCPUs (Intel Xeon).", "Together these used 31 vCPU-hours."]}}